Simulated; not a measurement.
{"formula": "CeMgPd", "space_group": "P-62m", "property": "plasma frequency and Fermi velocity", "method": {"name": "r²SCAN", "program": "The DFT code and BoltzTraP2 26.3.1", "known_error": "In our tests on 28 metals, its plasma frequencies missed the measured ones by 13% in the median and were mostly too high, most of all in the magnets Fe and FeSn, at 1.7 and 2.6 times the measured."}, "notes": ["BoltzTraP2 interpolated the bands from 561 irreducible k-points. The sums over the Fermi surface are at 300 K, without spin–orbit coupling. The plasma frequency is Drude's, unscreened. All electrons are taken to have one mean free path λ, which isn't calculated. Correlations that make electrons heavier are left out.", "These are the figures of the magnetic order that is given, and can change much with that order.", "Where Ce's 4f states lie at the Fermi level, their correlation can make the real velocity and plasma frequency far lower.", "The remaining notes are on the crystal's structure and ground state.", "r²SCAN leaves the 4f electron of trivalent Ce at the Fermi level, which can make an insulator a metal. A partly filled 4f shell has several states in r²SCAN, and a calculation can end in one that is up to 0.1 eV per atom above the lowest.", "r²SCAN can give a metal moments that are too large, or that the real one lacks, and can choose the wrong order."], "caution": "The crystal's structure or ground state is in some doubt; see the notes after the results.", "values": {"plasma_frequency_eV": 2.8, "rms_fermi_velocity_1e5_m_per_s": 2.73, "resistivity_times_mean_free_path_1e-16_ohm_m2": 18.9, "lowest_plasma_frequency_eV": 2.55, "highest_plasma_frequency_eV": 3.24, "resistivity_times_mean_free_path_along_best_axis_1e-16_ohm_m2": 13.4, "resistivity_times_mean_free_path_along_worst_axis_1e-16_ohm_m2": 23.7, "spin_polarisation_of_current_percent": -9}, "structure": {"cell": {"a": 7.712, "c": 4.069}, "sites": [["Ce", "3f", 0.4179, 0, 0], ["Mg", "3g", 0.7646, 0, 0.5], ["Pd", "1a", 0, 0, 0], ["Pd", "2d", "1/3", "2/3", 0.5]], "relaxed_in": "r²SCAN", "starting_structure": "a measured one from the Crystallography Open Database"}, "ground_state": {"method": "r²SCAN", "program": "dft", "energy_above_hull_meV_per_atom": 0, "magnetic_order": "ferromagnetic", "kind_of_order_is_decided_in_this_method": false}, "notes_on_the_results": {"notes": ["The plasma frequency is 2.55 eV in the ab plane and 3.24 along c, with a root mean square of 2.80.", "The resistivity times λ is 23.7 × 10⁻¹⁶ Ω m² in the ab plane and 13.4 along c, with a harmonic mean of 18.9.", "The mean plasma frequency is 1.89 eV for the majority spin and 2.06 eV for the minority spin, which add in squares. In these sums the two spins have 0.57 and 0.36 states per eV and atom, with root-mean-square velocities of 2.36 and 3.23 × 10⁵ m/s. With one relaxation time, the current's spin polarisation is 9%, in favour of the minority spin.", "The remaining notes are on the crystal's structure and ground state.", "The magnetic order is undecided, since the runs disagree on how the lowest states rank.", "The magnetic order is in doubt, since the runs that ranked the orders may have filled the orbitals differently.", "An earlier run with moments ended about 33 meV per atom below the ground state that is given, in a state of the electrons that the final runs didn't find again. So the crystal's energy is probably too high by about that, and the differences between its magnetic orders are in doubt."]}, "run_times": {"this_property": ["r²SCAN single point with band energies, 7 runs (9 atoms, 588 k-points, spin-polarised): from 95 s (bands at 49 k-points) to 3.2 min (bands at 561 k-points) on 16 vCPUs (AMD EPYC), summing to 17 min.", "BoltzTraP2, band interpolation and Boltzmann transport, 4 runs (9 atoms, 17 bands): from 6 s (49 irreducible k-points) to 12 s (561 irreducible k-points) on 4 vCPUs, summing to 30 s.", "Together these used 4.5 vCPU-hours."]}}